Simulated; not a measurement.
{"formula": "Cu3TiO4", "space_group": "P2/m", "property": "effective masses", "method": {"name": "r²SCAN+U without spin–orbit coupling or phonons, as the bare bands' conductivity masses, averaged over each edge's carriers at 300 K", "program": "The DFT code and BoltzTraP2 26.3.1"}, "notes": ["A carrier's mass is the harmonic mean over directions.", "The distance to the next band is the least at one k-point, among the states within 0.1 eV of the edge.", "The masses are averaged over magnetic domains.", "The moments are held in their order, which a real crystal may have lost at 300 K. Another order, even of nearly the same energy, can halve or double a heavy mass.", "The magnetic cell is 4 times as large as the crystal's primitive cell. That folds the bands, so the next band can be the same one, brought from another wavevector.", "These masses can depend strongly on the U, and with the same U two codes differed by a quarter in one of our tests. Real carriers in such a crystal may hop as small polarons, which are left out.", "The remaining notes are on the crystal's structure and ground state.", "r²SCAN binds monovalent Cu in oxides too weakly against divalent Cu and the metal, by about 0.1 eV for each Cu atom in our test against measurement. So it makes Cu₂O unstable against CuO and Cu, though the real one is stable.", "r²SCAN+U can choose the wrong magnetic order, or give one to a crystal that really has none."], "caution": "Some of these results are doubtful; see the notes after them.", "values": {"electron_mass_mₑ": 3.1, "electron_masses_by_direction_mₑ": {"at 29° from a": 2.5, "along b": 2.6, "at 29° from the normal to the ab plane": 5.8}, "electron_density_of_states_mass_mₑ": 3.0, "effective_density_of_conduction_states_at_300_K_per_cm3": 1.3e+20, "distance_to_the_next_conduction_band_of_its_spin_eV": 0.1, "hole_mass_mₑ": 4.5, "hole_masses_by_direction_mₑ": {"along b": 3.5, "at 32° from the normal to the bc plane": 4.1, "at 32° from c": 7.2}, "hole_density_of_states_mass_mₑ": 7.3, "effective_density_of_valence_states_at_300_K_per_cm3": 5e+20, "distance_to_the_next_valence_band_of_its_spin_eV": 0.0}, "structure": {"cell": {"a": 5.469, "b": 2.961, "c": 5.986, "beta": 108.76}, "sites": [["Cu", "1a", 0, 0, 0], ["Cu", "1e", 0.5, 0.5, 0], ["Cu", "1f", 0, 0.5, 0.5], ["Ti", "1g", 0.5, 0, 0.5], ["O", "2m", 0.1144, 0, 0.3295], ["O", "2n", 0.449, 0.5, 0.69]], "relaxed_in": "r²SCAN+U (U = 1.4 eV on Ti)", "starting_structure": "a calculated one from the Alexandria database"}, "ground_state": {"method": "r²SCAN+U", "program": "dft", "energy_above_hull_meV_per_atom": 57, "magnetic_order": "antiferromagnetic"}, "notes_on_the_results": {"notes": ["HSE06 puts a band edge in another valley, so the masses may differ from these.", "The gap of these bands, 0.68 eV, is well under HSE06's, 2.11, but HSE06 can overstate the gaps of such compounds, so either may be the nearer.", "The remaining notes are on the crystal's structure and ground state.", "Another structure of this formula, one from the Materials Project in space group Pnnm, lies 21 meV per atom below the crystal.", "In its magnetic order, a distortion shifts atoms by up to 0.04 Å, which is averaged out in the structure that is given.", "The crystal has moments on Cu, which has no U, and in our tests on such compounds the gap in r²SCAN+U was typically a third of HSE06's."], "on_the_method": {"known_error": "We have no test on magnets or on bands as narrow as its electrons' and holes', whose masses depend strongly on the functional and the U, and whose real carriers often hop as small polarons."}}, "run_times": {"this_property": ["r²SCAN+U single point with band energies, 9 runs (32 atoms, 120 k-points, spin-polarised): from 48 s (bands at 1 k-point) to 3.2 min (bands at 160 k-points) on 16 vCPUs, summing to 15 min.", "BoltzTraP2, band interpolation and Boltzmann transport (32 atoms, 18 bands, 607 irreducible k-points): 10 s on 4 vCPUs (AMD EPYC).", "Together these used 4.0 vCPU-hours."]}}